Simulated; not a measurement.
{"formula": "MgZrAg2", "space_group": "Fm-3m", "property": "plasma frequency and Fermi velocity", "method": {"name": "r²SCAN", "program": "The DFT code and BoltzTraP2 26.3.1", "known_error": "In our tests on 28 metals, its plasma frequencies missed the measured ones by 13% in the median and were mostly too high, most of all in the magnets Fe and FeSn, at 1.7 and 2.6 times the measured."}, "notes": ["BoltzTraP2 interpolated the bands from 104 irreducible k-points. The sums over the Fermi surface are at 300 K, without spin–orbit coupling. The plasma frequency is Drude's, unscreened. All electrons are taken to have one mean free path λ, which isn't calculated. Correlations that make electrons heavier are left out."], "structure": {"cell": {"a": 6.718}, "sites": [["Mg", "4a", 0, 0, 0], ["Zr", "4b", 0.5, 0.5, 0.5], ["Ag", "8c", 0.25, 0.25, 0.25]], "relaxed_in": "r²SCAN", "starting_structure": "a calculated one from the Alexandria database"}, "values": {"plasma_frequency_eV": 4.24, "rms_fermi_velocity_1e5_m_per_s": 5.59, "resistivity_times_mean_free_path_1e-16_ohm_m2": 16.0}, "ground_state": {"method": "r²SCAN", "program": "dft", "energy_above_hull_meV_per_atom": 37, "magnetic_order": "none"}, "notes_on_the_results": {"notes": ["On their own k-mesh, these sums have 0.42 states per eV and atom at the Fermi level."]}, "run_times": {"this_property": ["r²SCAN single point with band energies, 3 runs (4 atoms, 8×8×8 k-mesh): from 6 s (bands at 45 k-points) to 10 s (bands at 320 k-points) on 4 vCPUs (AMD EPYC), summing to 23 s.", "BoltzTraP2, band interpolation and Boltzmann transport, 2 runs (4 atoms, 3 bands): 10 s (104 irreducible k-points) and 11 s (45 irreducible k-points) on 4 vCPUs (AMD EPYC).", "Together these used 2.9 vCPU-minutes."]}}